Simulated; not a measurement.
{"formula": "PdPBr3", "space_group": "C2/m", "property": "refractive index and optical absorption", "method": {"name": "r²SCAN+rVV10 by independent particles, moved to HSE06's gap, without excitons, local fields, phonons or spin–orbit coupling", "program": "dft", "known_error": "In our tests on 54 crystals with direct gaps over 1.2 eV, it missed the refractive index measured below the gap by 3% on average, while Abbe numbers were about a quarter too high, and absorption near the edge was often only half the measured."}, "notes": ["Local fields would lower the index and the absorption most for light polarised perpendicular to its chains.", "The onsets share the error of HSE06's gap. In our tests on nine compounds of Pd, Pt or Ir without moments, none an oxide, fluoride or chloride, HSE06 missed the measured gap by 0.3 eV on average, either way.", "Coordinates of k are in the reciprocal axes of the conventional cell.", "The remaining notes are on the crystal's structure and ground state.", "In our tests on compounds of Rh, Ir, Pd, Pt or Au with oxygen or a halogen, the gap in r²SCAN+rVV10 was typically 30 to 50% narrower than HSE06's, which may itself be too wide."], "caution": "Some of these results are doubtful; see the notes after them.", "structure": {"cell": {"a": 10.491, "b": 7.16, "c": 9.003, "beta": 118.3}, "sites": [["Pd", "4g", 0, 0.2491, 0], ["P", "4i", 0.0146, 0, 0.1558], ["Br", "4i", 0.146, 0, 0.7522], ["Br", "4i", 0.2249, 0, 0.3881], ["Br", "4i", 0.4928, 0, 0.1961]], "relaxed_in": "r²SCAN+rVV10", "starting_structure": "a calculated one from the Alexandria database"}, "values": {"refractive_index_at_long_wavelengths": 2.2, "electronic_permittivity": 4.84, "refractive_index_at_589_nm": 2.37, "refractive_index_at_589_nm_by_polarisation": {"nearly perpendicular to the bc plane": 2.17, "along b": 2.36, "at 8° from c": 2.56}, "birefringence_at_long_wavelengths": 0.269, "birefringence_at_589_nm": 0.391, "abbe_number": null, "onset_of_direct_absorption_at_1_per_μm_eV": 2.55, "onset_above_band_gap_eV": 0.41, "onset_of_direct_absorption_at_10_per_μm_eV": 3.06, "direct_absorption_at_589_nm_per_μm": 0, "efficiency_of_an_ideal_solar_cell_0.5_μm_thick_by_direct_absorption_percent": 6.1}, "ground_state": {"method": "r²SCAN+rVV10", "program": "dft", "energy_above_hull_meV_per_atom": 0, "magnetic_order": "none"}, "notes_on_the_results": {"notes": ["Every transition is moved up by 0.83 eV, which makes the least direct gap 2.40 eV, as in HSE06. The band gap in HSE06 is 2.15 eV, and without phonons nothing is absorbed between the two.", "The transition across r²SCAN+rVV10's least direct gap, at a point near k = (0, 0.56, 0.5), is weak: its Kane energy 2|p|²/m is 0.03 eV, as a mean over polarisations. The first transition at that point whose mean Kane energy is 1 eV or more lies 1.12 eV higher.", "Some polarisation reaches 1 per μm at 2.42 eV, but from 2.67 to 3.00 eV none does, and only at 3.05 eV do they all. The first polarisation lies perpendicular to the ab plane and the last at 9° from a, 82° apart. In between, the strongest absorption falls back to 0.00 per μm, at 2.91 eV.", "Up to 9 eV, the mean ε₂, smoothed by 0.1 eV, has 6 peaks, of which the lowest in energy and the most prominent are 5.9 at 3.6 eV, 4.5 at 5.4 eV, 4.8 at 7.5 eV and 5.1 at 8.6 eV.", "The mean index rises by 0.1709 from 656 to 486 nm, for an Abbe number of 8.0, which doesn't count, since the crystal absorbs at or near those wavelengths.", "Sunlight (AM1.5G) offers 11.6 mA/cm² above the band gap of 2.15 eV, of which a film 500 nm thick on a mirror, with no reflection at its front, absorbs 3.7 by direct transitions. With only the radiative loss of a perfect absorber with that gap, a film's efficiency would be 6.1%.", "A weaker band lies below the main absorption, and the onset at 1 per μm may be either's.", "The remaining notes are on the crystal's structure and ground state.", "The crystal's relaxation began in space group P-1 with 10 atoms in the primitive cell, and ended within 0.03 Å of the higher symmetry of space group C2/m."]}, "run_times": {"this_property": ["HSE06 single point with band energies (10 atoms, 60 k-points, bands at 8 k-points): 25 s on 32 vCPUs (Intel Xeon).", "r²SCAN+rVV10 single point with independent-particle optics (10 atoms, 75 k-points, 107 bands, k·p interpolation between the k-points): 33 s on 16 vCPUs (Intel Xeon).", "r²SCAN+rVV10 single point with independent-particle optics (10 atoms, 75 k-points, 1 k-point for the optics, 30 empty bands): 27 s on 16 vCPUs (Intel Xeon).", "Together these used 29 vCPU-minutes."]}}